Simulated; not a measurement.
{"fragment": "CH3", "formula": "CH3", "covered_by": "Cl*, 14 in the cell, or 8.9 a nm²", "face": "IrSi(011)", "about": "Part of a network of reactions for the thermal atomic layer deposition of IrSi on itself. The slab was cut from the crystal at rev-vdW-DF2's lattice (a = 5.556, b = 3.295, c = 6.265 Å), and is 7.4 Å thick, with its lowest 50% of atoms held and Si outermost. In rev-vdW-DF2 it had the lowest surface energy, by only 1 to 3%, of 38 endings of 9 low-index faces that aren't polar, each in its smallest cell, at chemical potentials midway between those of the film's equilibria with its two neighbouring solids. In rev-vdW-DF2's tests of this slab with Cl, CO and an adatom, a finer k-mesh than the energies' moved an energy of adsorption by up to 0.03 eV (1.6%), and more held layers by 0.07 eV (4.1%), where the percentages are of those energies' mean size.", "method": "Plane-wave PAW DFT in our DFT code. rev-vdW-DF2 made the structures and vibrations, from starts that learned potentials proposed, and r²SCAN+rVV10, optB88-vdW and RPBE are single points on those structures. optB88-vdW is close kin to rev-vdW-DF2, so their agreement shows little. RPBE has no dispersion, so it binds large fragments too weakly, to the slab and to each other. A star marks what is adsorbed. Energies are electronic, with no zero-point energy unless they say so. PET-MAD ran with D3 dispersion. The slab is Ir48Si48, with its lowest 48 atoms held, in a cell of 1.57 nm² by 22.5 Å, with a dipole correction. Its k-mesh is 2×2 shifted for structures and 2×2 shifted for energies, which are extrapolated from a Gaussian smearing of 0.2 eV. Each energy had a search for lower electronic states. rev-vdW-DF2's also tested for a magnet, and the other methods have spin only where it found one. In a bond or a structure the slab's atoms are marked (s) and the layer's (l), and z is from the slab's highest atom under the layer alone. Atoms count as bonded within 1.22 times the sum of their covalent radii plus 0.1 Å, and hollows of different stacking aren't told apart. Wavenumbers are with the slab held still, so by the reduced mass the stretch of a bond to one of its atoms is too low, by up to about half where that atom is much the lighter. The layer is held still too, so the stretch of a heavy atom's bond to one of its light atoms can be several times too low. The layer's copies are spectators, and whatever the equation names is added to them. Every structure has that same count, which stay whole on the slab but are arranged anew, and its energy is taken against the layer alone, as its own search arranged it, which needn't be the lowest way. What is added can squeeze the spectators into the rest of a small cell, which can cost more than on a wide face at this coverage. Only a metal atom that is added, bare or in a complex, may bond to spectators, and not if one of its ligands is their like. Any other bond to one counts as another species, and so as another step. Whether such a layer would form, or last at a process's temperature, isn't tested here.", "the_layer_alone_in_rev-vdW-DF2": {"copies_by_their_bonds": {"Cl to 1 Si": 8, "Cl to 2 Ir": 6}}, "known_errors": ["Against 9 binding energies of H, O and small molecules on Ru, Rh and Ir, derived from measurements, the mean absolute error was 0.33 eV (29% of the mean size) in rev-vdW-DF2, 0.49 (43%) in r²SCAN+rVV10, 0.33 (29%) in optB88-vdW and 0.29 (25%) in RPBE. In rev-vdW-DF2, all of them were too strong. RPBE's error is mostly that of NH₃ and two alkanes, which it binds too weakly or not at all. In rev-vdW-DF2, 7 differences between them of over 0.2 eV (0.61 on average) were 25% off, and 100% had the right sign. So rev-vdW-DF2 missed our pass mark (0.2 eV and 25%, with differences under 50% off and 85% right in sign). Trends between faces are barely tested. No measured case had a halogen, a precursor or a large ligand, or was on Mo or a compound.", "That check is of clean faces. Among spectators only two values were checked, water's binding among O on Ru and CO's barrier to burning among O on Rh (with 0.44 of a layer, against the measured 0.5), and the mean absolute error was 0.18 eV (20% of the mean size) in rev-vdW-DF2, 0.33 (37%) in r²SCAN+rVV10, 0.18 (21%) in optB88-vdW and 0.27 (30%) in RPBE. These are too few for a pass.", "A lower arrangement may exist. A fragment that is no step's reactant has seldom had such a start.", "Of 161 random states and tops on covered faces, a search twice as long from another seed found one lower by over 0.1 eV for 29 (18%), by 1.12 eV at most, and only a higher one for 25. It found one for 1 of the 2 that had none.", "In 14 random cases with no spin in the narrower cells, VASP's r²SCAN+rVV10 gave the saddles' heights over their two ends within 0.008 eV of this program's on average (1.0% of their mean size), and 0.04 eV at worst."], "search": "The learned potential PET-MAD relaxed 64 starts, and then 32 changes to the lowest. Some were set aside, as it bonded to a spectator (17 starts). Another learned potential relaxed the lowest again. DFT relaxed 4 of the proposed structures.", "reaction": "CH3(g) → CH3*", "its_energy_eV": {"covered": {"rev-vdW-DF2": -1.96, "r²SCAN+rVV10": -1.84, "optB88-vdW": -1.92, "RPBE": -1.01, "range": "0.95 eV, 56% of their mean size (0.12 eV without RPBE)", "signs": "agree"}, "clean": {"rev-vdW-DF2": -2.7, "r²SCAN+rVV10": -2.71, "optB88-vdW": -2.66, "RPBE": -2.3}}, "rise_from_the_clean_face_eV": {"rev-vdW-DF2": 0.74, "r²SCAN+rVV10": 0.87, "optB88-vdW": 0.74, "RPBE": 1.29, "range": "0.55 eV, 60% of their mean size (0.13 eV without RPBE)", "signs": "agree"}, "in_rev-vdW-DF2": {"bonded": "C to 1 Si", "bonded_on_the_clean_face": "C to 1 Si", "bonds_to_the_slab_Å": {"C1–Si(s)": [1.88]}, "own_bonds_Å": {"C1–H2": 1.1, "C1–H3": 1.1, "C1–H4": 1.1}, "bader_charge_e": -0.58, "bader_charges_e": {"C1": -0.72, "H2": 0.05, "H3": 0.04, "H4": 0.04}, "work_function_eV": {"the_layer_alone": 5.97, "with_it": 5.84}, "to_the_nearest_spectators_Å": ["H2–Cl(l) 2.59", "H3–Cl(l) 2.75", "C1–Cl(l) 3.13"], "structure_Å": "C1 0.00 0.00 1.91; H2 0.55 0.87 2.30; H3 -0.99 -0.05 2.38; H4 0.56 -0.92 2.16; Si(s) -0.09 0.06 0.04; Cl(l) 2.13 2.91 2.04; Cl(l) -3.35 -0.03 0.97; Cl(l) -1.17 2.76 0.99"}, "run_times": ["a search for a fragment's layers with the learned potential PET-MAD (120 atoms): 4,595 s on 16 vCPUs (AMD EPYC).", "anneals by molecular dynamics, and relaxations with a learned potential, and not DFT (110 atoms): 106 s on one shared H100.", "relaxations with a learned potential, and not DFT, 2 runs (110 to 114 atoms): 1 to 2 s each on one shared H100.", "rev-vdW-DF2 relaxation of a slab in our DFT code, 8 runs (110 to 114 atoms): 137 to 299 s each on 16 vCPUs (AMD EPYC, Intel Xeon).", "rev-vdW-DF2 single point on a slab in our DFT code, with a search for lower electronic states, 3 runs (110 to 114 atoms): 52 to 517 s each on 16 vCPUs (AMD EPYC, Intel Xeon).", "a search for a fragment's poses with the learned potential PET-MAD (100 atoms): 316 s on 16 vCPUs (AMD EPYC).", "a search for a fragment's poses among spectators with the learned potential PET-MAD (114 atoms): 321 s on 16 vCPUs (AMD EPYC).", "r²SCAN+rVV10 single point on a slab in our DFT code, with a search for lower electronic states, 2 runs (110 to 114 atoms): 192 to 259 s each on 16 vCPUs (AMD EPYC, Intel Xeon).", "optB88-vdW single point on a slab in our DFT code, with a search for lower electronic states, 2 runs (110 to 114 atoms): 36 to 52 s each on 16 vCPUs (AMD EPYC).", "RPBE single point on a slab in our DFT code, with a search for lower electronic states, 2 runs (110 to 114 atoms): 27 to 40 s each on 16 vCPUs (AMD EPYC).", "rev-vdW-DF2 force constants of an adsorbate by finite differences in our DFT code (114 atoms): 463 s on 16 vCPUs (AMD EPYC)."]}